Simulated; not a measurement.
{"formula": "BaAlBrCl4", "space_group": "C2/m", "property": "band gap", "method": {"name": "HSE06, without phonons or spin–orbit coupling, but for the values that name the coupling", "program": "dft"}, "values": {"band_gap_eV": 5.37, "gap_type": "direct", "valence_top_at": "Γ", "conduction_bottom_at": "Γ", "least_direct_gap_eV": 5.37, "band_gap_with_spin_orbit_eV": 5.29}, "structure": {"cell": {"a": 12.001, "b": 9.655, "c": 8.596, "beta": 104}, "sites": [["Ba", "4i", 0.199, 0, 0.1249], ["Al", "4i", 0.3625, 0, 0.7386], ["Br", "4i", 0.0368, 0, 0.7859], ["Cl", "4i", 0.24, 0, 0.5147], ["Cl", "4i", 0.4665, 0, 0.2913], ["Cl", "8j", 0.1609, 0.3266, 0.1116]], "relaxed_in": "r²SCAN+rVV10", "starting_structure": "a calculated one from the Alexandria database"}, "ground_state": {"method": "r²SCAN+rVV10", "program": "dft", "energy_above_hull_meV_per_atom": 93, "band_gap_eV": 4.76, "magnetic_order": "none"}, "notes_on_the_results": {"notes": ["The gap with spin–orbit coupling is HSE06's, less the 0.08 eV that the coupling takes from the gap in r²SCAN on this structure."], "on_the_method": {"known_error": "In our tests on ten ionic halides to which it gave 4 to 6 eV, HSE06 was 1.1 to 2.6 eV narrower than the measured band gap."}}, "run_times": {"this_property": ["HSE06 single point with band energies (14 atoms, 12 k-points, bands at 3 k-points): 12 s on 16 vCPUs (Intel Xeon).", "r²SCAN single point (14 atoms, 18 k-points): 8 s on 4 vCPUs (Intel Xeon).", "r²SCAN single point (14 atoms, 84 k-points): 6 s on 16 vCPUs (Intel Xeon).", "r²SCAN single point with band energies (14 atoms, 18 k-points, bands at 80 k-points): 10 s on 16 vCPUs (Intel Xeon).", "r²SCAN single point with band energies (14 atoms, 18 k-points, bands at 5 k-points): 10 s on 4 vCPUs (Intel Xeon).", "r²SCAN+SOC single point with band energies (14 atoms, 18 k-points, with a search for the band edges over many further k-points): 21 s on 16 vCPUs (Intel Xeon).", "Together these used 14 vCPU-minutes.", "Of these, the runs added for a study of the band edges with spin–orbit coupling (methods run: r²SCAN, r²SCAN+SOC) used 11 vCPU-minutes.", "A calculation may also rest on runs that weren't added for it."]}}